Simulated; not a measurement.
{"step": "Al(N(CH3)3)* → Al* + N(CH3)3*", "face": "W(110)", "about": "Part of a network of reactions for the thermal atomic layer deposition of W on itself. The slab was cut from the crystal at rev-vdW-DF2's lattice (a = 3.172 Å), and is 6.7 Å thick, with its lowest 50% of atoms held. In rev-vdW-DF2's tests of this slab with Cl, CO and an adatom, a finer k-mesh than the energies' moved an energy of adsorption by up to 0.04 eV (2.1%), a wider cell (where the site was the same) by 0.010 eV (0.5%), and more held layers by 0.02 eV (0.8%), where the percentages are of those energies' mean size.", "method": "Plane-wave PAW DFT in our DFT code. rev-vdW-DF2 made the structures and vibrations, from starts that learned potentials proposed, and r²SCAN+rVV10, optB88-vdW and RPBE are single points on those structures. optB88-vdW is close kin to rev-vdW-DF2, so their agreement shows little, and RPBE has no dispersion, so it binds large fragments too weakly. A star marks what is adsorbed. Each fragment is alone in its cell on a clean face, where a film that grows is crowded and rough. Energies are electronic, with no zero-point energy unless they say so. The slab is W64, with its lowest 32 atoms held, in a cell of 1.14 nm² by 30 Å, with a dipole correction. Its k-mesh is 3×3 for structures and 3×3 for energies, which are extrapolated from a Gaussian smearing of 0.2 eV. Each energy had a search for lower electronic states. rev-vdW-DF2's also tested for a magnet, and the other methods have spin only where it found one. Wavenumbers are with the slab held still, so by the reduced mass the stretch of a bond to one of its atoms is too low, by up to about half where that atom is much the lighter. Reactants and products are each at their lowest found, and apart, from runs that aren't among those timed here. Atoms count as bonded within 1.22 times the sum of their covalent radii plus 0.1 Å, and hollows of different stacking aren't told apart.", "search": "The learned potential PET-MAD began 18 scans and 40 guesses with the bonds half made, and refined the lowest, which it also tried at 24 other places. Another learned potential climbed from 32 copies of the lowest tops. DFT tried 2 of the lowest paths, and a lower one may exist. Moves between sites and conformers are taken to be faster than the step. One calculator jumped between all these structures, which is the likely cause of any warning on its trajectory's energy.", "known_errors": ["Against 15 barriers of small molecules on Ru, Rh, Ir and NiAl, derived from measurements (three are those of functionals that match molecular beams, one of them RPBE), the mean absolute error was 0.41 eV (46% of the mean size) in rev-vdW-DF2, 0.50 (55%) in r²SCAN+rVV10, 0.35 (39%) in optB88-vdW and 0.16 (18%) in RPBE. On average rev-vdW-DF2 put the 7 from the gas 0.56 eV (77%) too low, the 5 splittings on the surface 0.29 eV (31%) too low and the 3 recombinations 0.28 eV (22%) too high. In rev-vdW-DF2, 29 differences between them of over 0.2 eV (0.87 on average) were 58% off, and 86% had the right sign. So rev-vdW-DF2 missed our pass mark (0.2 eV and 25%, with differences under 50% off and 85% right in sign). RPBE met it. Trends between faces are barely tested. No measured case had a halogen, a precursor or a large ligand, or was on Mo or a silicide.", "In all 26 whole reactions that were checked against tabulated enthalpies (of metal halides, carbonyls and RuO₄), all four methods put the way from the gaseous precursor to the film too far uphill, by a mean 1.6 to 1.9 eV a molecule (47% to 57% of the mean size). Their spread doesn't show this error, and how it's shared among the steps is unknown.", "A random 162 steps were searched again on PET-MAD alone, about three times as hard and from another seed. In rev-vdW-DF2 its top was over 0.1 eV lower (about 14% of a typical barrier) in 24, and that much higher in 11. Only 10 of the lower ones were converged saddles that lead to the products, and those were at most 0.5 eV lower.", "As a test of the program alone, VASP made r²SCAN+rVV10 single points on the same structures for 1099 steps of smaller fragments without spin. Its barriers differed from our DFT code's by a mean 0.004 eV (0.6% of their mean size), and by at most 0.03."], "outcome": "The top is a saddle that was converged on DFT's forces, with a negative curvature along its mode. DFT relaxations from its two sides gave the structures before and after it. Those could stop at 0.05 eV/Å, so either may be a shelf and no true minimum.", "top_above_the_reactants_eV": {"rev-vdW-DF2": 1.0, "r²SCAN+rVV10": 1.18, "optB88-vdW": 0.98, "RPBE": 1.14, "range": "0.20 eV, 19% of their mean size (0.20 eV without RPBE)"}, "reaction_energy_eV": {"rev-vdW-DF2": 0.31, "r²SCAN+rVV10": 0.4, "optB88-vdW": 0.3, "RPBE": 0.8, "range": "0.50 eV, 110% of their mean size (0.10 eV without RPBE)", "signs": "agree"}, "rates": {"about": "By transition-state theory, at kT/h over the highest in free energy of the top and the two sides, with no tunnelling, diffusion or count of equivalent paths. Where two fragments meet, a constant is per site, and is to be multiplied by both coverages. The adsorbate's atoms vibrate harmonically on a rigid slab, with imaginary modes and those under 50 cm⁻¹ raised to that, which understates the entropy of what is loosely bound.", "°C": [200, 300, 400], "forward": {"rev-vdW-DF2_zero_point_change_to_the_top_eV": -0.08, "rev-vdW-DF2_prefactor_over_the_top_at_300_°C_per_s": "8.4e+12", "log10_rate_constant_per_s": {"rev-vdW-DF2": [3.0, 4.8, 6.0], "r²SCAN+rVV10": [1.1, 3.2, 4.7], "optB88-vdW": [3.3, 5.0, 6.2], "RPBE": [1.5, 3.6, 5.0], "range": [2.2, 1.8, 1.5], "range_without_RPBE": [2.2, 1.8, 1.5]}}, "backward": {"rev-vdW-DF2_zero_point_change_to_the_top_eV": -0.04, "rev-vdW-DF2_prefactor_over_the_top_at_300_°C_per_s": "2.3e+13", "log10_rate_constant_per_s": {"rev-vdW-DF2": [6.4, 7.6, 8.5], "r²SCAN+rVV10": [5.4, 6.9, 7.9], "optB88-vdW": [6.5, 7.8, 8.6], "RPBE": [10.1, 10.7, 11.2], "range": [4.7, 3.8, 3.3], "range_without_RPBE": [1.1, 0.9, 0.7]}}}, "in_rev-vdW-DF2": {"apart": {"Al(N(CH3)3)*": "Al to 4 W", "Al*": "Al to 4 W", "N(CH3)3*": "N to 1 W"}, "along_the_path": {"before": {"eV_against_the_top_on_the_structures_mesh": -1.0, "parting_Al1–N6_Å": 2.03, "bonded": "Al to 4 W"}, "top": {"eV_against_the_top_on_the_structures_mesh": 0.0, "parting_Al1–N6_Å": 3.17, "bonded": "Al to 4 W"}, "after": {"eV_against_the_top_on_the_structures_mesh": -0.08, "parting_Al1–N6_Å": 3.5, "bonded": "Al to 4 W"}}, "at_the_top": {"bonds_to_the_slab_Å": {"Al1–W(s)": [2.57, 2.57, 2.88, 2.94]}, "own_bonds_Å": {"C2–N6": 1.46, "N6–C7": 1.46, "N6–C11": 1.46}, "bader_charge_e": 0.7, "bader_charges_e": {"Al1": 0.73, "C2": 0.31, "N6": -0.97, "C7": 0.32, "C11": 0.32}, "work_function_eV": {"clean": 5.02, "with_it": 4.1}, "d_band_centre_of_the_bonded_atoms_when_clean_eV": 0.0, "largest_move_of_a_slab_atom_Å": 0.07, "wavenumbers_cm-1": "59i 39 55 61 96 128 131 219 267 282 293 303 386 412 417 813 1012 1016 1025 1069 1072 1158 1242 1252 1372 1377 1405 1409 1414 1422 1436 1441 1454 2832 2835 2843 2900 2903 2950 2997 2998 2998", "structure_Å": "Al1 0.00 0.00 1.95; C2 1.49 -1.04 4.61; H3 1.91 -1.34 5.60; H4 0.45 -1.40 4.57; H5 1.49 0.06 4.56; N6 2.26 -1.59 3.50; C7 3.63 -1.09 3.54; H8 4.21 -1.54 2.72; H9 3.63 0.00 3.42; H10 4.14 -1.35 4.50; C11 2.23 -3.05 3.55; H12 2.64 -3.44 4.50; H13 2.84 -3.46 2.73; H14 1.20 -3.41 3.43; W(s) 0.93 1.38 -0.01; W(s) 1.78 -1.26 0.06; W(s) -1.84 1.30 0.06; W(s) -0.99 -1.33 -0.01"}}, "run_times": ["a search for a fragment's poses with the learned potential PET-MAD (78 atoms): 480 s on 16 vCPUs (Intel Xeon).", "a search for a step's saddles with the learned potential PET-MAD (78 atoms): 633 s on 16 vCPUs (Intel Xeon).", "rev-vdW-DF2 search for a saddle and its ends in our DFT code, with the learned potential PET-MAD choosing the steps (78 atoms): 1,243 s on 16 vCPUs (AMD EPYC).", "rev-vdW-DF2 relaxation of a slab in our DFT code (64 atoms): 78 s on 16 vCPUs (Intel Xeon).", "rev-vdW-DF2 single point on a slab in our DFT code, with a search for lower electronic states, 3 runs (64 to 78 atoms): 45 to 855 s each on 16 vCPUs (AMD EPYC, Intel Xeon).", "r²SCAN+rVV10 single point on a slab in our DFT code, with a search for lower electronic states, 2 runs (64 to 78 atoms): 330 to 457 s each on 16 vCPUs (Intel Xeon).", "optB88-vdW single point on a slab in our DFT code, with a search for lower electronic states, 2 runs (64 to 78 atoms): 65 to 223 s each on 16 vCPUs (AMD EPYC, Intel Xeon).", "RPBE single point on a slab in our DFT code, with a search for lower electronic states, 2 runs (64 to 78 atoms): 104 to 194 s each on 16 vCPUs (Intel Xeon).", "searches for saddles and their ends with a learned potential, and not DFT (78 atoms): 19 s on one shared H100.", "rev-vdW-DF2 force constants of an adsorbate by finite differences in our DFT code, 3 runs (78 atoms): 1,189 to 2,134 s each on 16 vCPUs (AMD EPYC, Intel Xeon)."]}